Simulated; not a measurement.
{"formula": "Y3Ni6Ga2", "space_group": "Im-3m", "property": "phonon-limited electrical resistivity", "method": {"name": "Harmonic phonons and their coupling to the electrons by linear response in r²SCAN, without spin–orbit coupling, and then the Boltzmann equation, whose result our own script scales to the converged plasma energy", "program": "dft", "known_error": "In our tests it gave 0.35 to 1.6 times the measured resistivities of 37 compounds, and typically 0.85 times."}, "notes": ["The mesh of phonons stands for a supercell 15 Å wide. The electrons' smearing of 0.4 eV, with which the phonons were calculated, can hide a weak charge-density wave. For the sums over the Fermi surface, the phonons and their coupling were interpolated onto a much denser mesh.", "The wire is a square one along an edge of the cubic cell, whose walls scatter every electron diffusely. Wires in other directions may differ: in our two tests on cubic metals, they gave up to 7% more in NiAl, and about twice as much in ReO₃.", "In our tests on 20 superconductors, λ in r²SCAN was typically 1.5 times the value inferred from experiment."], "values": {"resistivity_300K_microohm_cm": 99, "resistivity_rise_300K_percent_per_K": 0.36, "resistivity_77K_microohm_cm": 16, "resistivity_of_8nm_wire_along_best_of_three_axes_300K_microohm_cm": 140, "current_weighted_mean_free_path_300K_nm": 3.5, "drude_lifetime_300K_fs": 11, "electronic_thermal_conductivity_by_wiedemann_franz_300K_W_per_m_K": 7.4, "plasma_energy_eV": 2.2, "root_mean_square_fermi_speed_1e6_m_per_s": 0.22, "states_of_both_spins_at_fermi_level_per_eV_per_atom": 0.6, "electron_phonon_coupling_lambda": 0.4, "transport_electron_phonon_coupling": 0.37, "phonon_energy_below_which_half_of_the_transport_coupling_lies_meV": 16, "phonon_energy_below_which_half_of_the_resistivity_at_77K_lies_meV": 14}, "structure": {"cell": {"a": 8.85}, "sites": [["Y", "12e", 0.2929, 0, 0], ["Ni", "24h", 0, 0.3349, 0.3349], ["Ga", "8c", 0.25, 0.25, 0.25]], "relaxed_in": "r²SCAN", "starting_structure": "a calculated one from the Materials Project"}, "ground_state": {"method": "r²SCAN", "program": "dft", "energy_above_hull_meV_per_atom": 0, "magnetic_order": "none"}, "notes_on_the_results": {"notes": ["In μΩ cm, the resistivity is 1207 times the transport coupling, λ_tr, over the square of the plasma energy in eV, times 0.96 for how fully 300 K excites the phonons, and times 1.07 for the rest: the current favours the states that scatter least, and the bands change within kT of the Fermi level. The rise with temperature and the value at 77 K are by Ziman's formula, which at 77 K lay 10 to 80% above the full Boltzmann equation in our tests.", "The mean free path isn't scaled to the converged plasma energy, and its convergence with the mesh for the Fermi surface wasn't checked. With an eighth of the points on the mesh for the Fermi surface, the resistivity comes out 12% higher, and the wire's differs by 9%. That is usually mostly the coarser mesh's own error, and no error bar. The full mesh's density of states is within 3% of the converged one. The phonons' own mesh wasn't refined."]}, "run_times": {"this_property": ["r²SCAN single point, 2 runs (22 atoms): 10 s (3×3×3 k-mesh) and 29 s (7×7×7 k-mesh) on 4 vCPUs (AMD EPYC).", "r²SCAN relaxation (22 atoms, 5×5×5 k-mesh, 2 steps): 9 s on 16 vCPUs (AMD EPYC).", "r²SCAN DFPT electron–phonon coupling with its ground state, Boltzmann resistivity and Eliashberg equations (22 atoms, 4×4×4 k-mesh, 2×2×2 q-mesh, 12×12×12 fine k- and q-mesh): 6.2 h on 60 vCPUs (Intel Xeon).", "Together these used 370 vCPU-hours."]}}